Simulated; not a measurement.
{"formula": "K6LiFe24S26Cl", "space_group": "Pmm2", "property": "effective masses", "method": {"name": "r²SCAN without spin–orbit coupling or phonons, as the bare bands' conductivity masses, averaged over each edge's carriers at 300 K", "program": "The DFT code and BoltzTraP2 26.3.1"}, "notes": ["A carrier's mass is the harmonic mean over directions.", "The distance to the next band is the least at one k-point, among the states within 0.1 eV of the edge.", "A density-of-states mass is that of one band with both spins which would hold as many carriers.", "The moments are held in their order, which a real crystal may have lost at 300 K. Another order, even of nearly the same energy, can halve or double a heavy mass.", "Values are capped at 50 mₑ. A heavier mass is only rough, and the interpolation's noise can make it far too light.", "Coordinates of k are in the reciprocal axes of the conventional cell.", "The remaining notes are on the crystal's structure and ground state.", "r²SCAN can choose the wrong magnetic order, or give one to a crystal that really has none."], "caution": "Some of these results are doubtful; see the notes after them.", "structure": {"cell": {"a": 10.343, "b": 10.375, "c": 10.696}, "sites": [["K", "1a", 0, 0, 0], ["K", "1a", 0, 0, 0.4104], ["K", "2e", 0.3001, 0, 0.7042], ["K", "2g", 0, 0.2984, 0.7058], ["Li", "1d", 0.5, 0.5, 0.2039], ["Fe", "4i", 0.1259, 0.3731, 0.0717], ["Fe", "4i", 0.1257, 0.3736, 0.3395], ["Fe", "4i", 0.3737, 0.1253, 0.0753], ["Fe", "4i", 0.3741, 0.1249, 0.3366], ["Fe", "4i", 0.3744, 0.3748, 0.8372], ["Fe", "4i", 0.3746, 0.3746, 0.5747], ["S", "1b", 0, 0.5, 0.4758], ["S", "1b", 0, 0.5, 0.9361], ["S", "1c", 0.5, 0, 0.4718], ["S", "1c", 0.5, 0, 0.9382], ["S", "1d", 0.5, 0.5, 0.4384], ["S", "1d", 0.5, 0.5, 0.9715], ["S", "2e", 0.2483, 0, 0.2067], ["S", "2f", 0.2464, 0.5, 0.2055], ["S", "2f", 0.2509, 0.5, 0.7067], ["S", "2g", 0, 0.252, 0.2058], ["S", "2h", 0.5, 0.2494, 0.2064], ["S", "2h", 0.5, 0.2506, 0.7065], ["S", "4i", 0.2346, 0.2353, 0.9427], ["S", "4i", 0.2352, 0.2372, 0.469], ["Cl", "1a", 0, 0, 0.7047]], "relaxed_in": "r²SCAN", "starting_structure": "a measured one from the Crystallography Open Database"}, "values": {"electron_mass_mₑ": 7.9, "electron_masses_by_direction_mₑ": {"along b": 4.8, "along a": 6.2, "along c": "over 50"}, "electron_density_of_states_mass_mₑ": 4.7, "effective_density_of_conduction_states_at_300_K_per_cm3": 2.5e+20, "conduction_bottom_at": "zone-boundary point k = (0.5, 0.5, 0)", "distance_to_the_next_conduction_band_of_its_spin_eV": 0.0, "distance_to_the_conduction_bottom_of_the_other_spin_eV": 0.02, "hole_mass_mₑ": 36, "hole_masses_by_direction_mₑ": {"along b": 20, "along a": 31, "along c": "over 50"}, "hole_density_of_states_mass_mₑ": 8.4, "effective_density_of_valence_states_at_300_K_per_cm3": 6.1e+20, "valence_top_at": "zone-boundary point k = (0.5, 0, 0.5)", "distance_to_the_next_valence_band_of_its_spin_eV": 0.51, "distance_to_the_valence_top_of_the_other_spin_eV": 0.03}, "ground_state": {"method": "r²SCAN", "program": "dft", "energy_above_hull_meV_per_atom": 0, "magnetic_order": "ferrimagnetic"}, "notes_on_the_results": {"notes": ["Electrons, whose edge lies at the zone-boundary point k = (0.5, 0.5, 0): 4.80 mₑ along b, 6.20 along a and 120 along c, with a harmonic mean of 7.95. Their density-of-states mass, that of one band with both spins which would hold as many carriers as all their valleys do, is 4.68 mₑ. At the edge's own wavevector, the next band of its spin lies 0.09 eV higher. Among the states within 0.1 eV of the edge, that vertical distance falls to zero. The other spin's edge lies about 0.02 eV higher.", "Holes, whose edge lies at the zone-boundary point k = (0.5, 0, 0.5): 20.3 mₑ along b, 31.4 along a and 360 along c, with a harmonic mean of 35.8. Their density-of-states mass, that of one band with both spins which would hold as many carriers as all their valleys do, is 8.36 mₑ. At the edge's own wavevector, the next band of its spin lies 0.56 eV lower. Among the states within 0.1 eV of the edge, that vertical distance falls to about 0.51 eV. The other spin's edge lies about 0.03 eV lower.", "HSE06 puts the conduction bottom at zone-boundary point k = (0, 0.5, 0.5), so the electrons' masses may differ from these.", "HSE06 puts the valence top at zone-boundary point k = (0, 0.5, 0.5), so the holes' masses may differ from these.", "The gap of these bands, 0.11 eV, is well under HSE06's, 1.54, but HSE06 can overstate the gaps of such compounds, so either may be the nearer.", "The real crystal may be a metal, without these band edges.", "The remaining notes are on the crystal's structure and ground state.", "The crystal's structure is within 0.1 Å of space group P4/mmm.", "The crystal's relaxation began in space group Pm-3m with 58 atoms in the primitive cell, and didn't keep that symmetry.", "Its opposed Fe moments are equal, as in an antiferromagnet, and it counts as ferrimagnetic only because no symmetry relates their sites.", "Without a U, the gap in r²SCAN of a compound with moments on an open d shell can be several times too narrow."], "on_the_method": {"known_error": "We have no test on magnets or on bands as narrow as its electrons' and holes', whose masses depend strongly on the functional, and whose real carriers often hop as small polarons."}}, "run_times": {"this_property": ["r²SCAN single point with band energies, 7 runs (58 atoms, 36 k-points, spin-polarised): from 1.9 min (bands at 4 k-points) to 22 min (bands at 160 k-points) on 16 vCPUs (Intel Xeon), summing to 1.7 h.", "BoltzTraP2, band interpolation and Boltzmann transport (58 atoms, 24 bands, 85 irreducible k-points): 3 s on 4 vCPUs (AMD EPYC).", "Together these used 27 vCPU-hours."]}}